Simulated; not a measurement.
{"material": "amorphous AlN", "defect": "O in place of N", "method": "These results are calculated by density functional theory, in the hybrid HSE06 unless a key names another functional. The film is modelled by 6 periodic cells, with no surface, which were chosen from 12 for a low energy and a wide gap. First the learned potential PET-MAD-S 1.6 quenched them from the melt at about 100 K/ps, with springs to keep hot anions from pairing. r²SCAN then aged each by keeping whichever of over 100 local disturbances lowered it, and r²SCAN+rVV10 relaxed it to zero stress. Plain r²SCAN then relaxed its atoms once more. Each site is a random N atom of a cell. The film only relaxes about the defect, and isn't melted or annealed with it, so an impurity that was there during growth may be bonded otherwise. Our plane-wave PAW DFT code relaxed each charge at fixed volume and spin, first in r²SCAN (500 eV) from distorted starts and from the neighbouring charges' structures, and then in HSE06 (450 eV) from the best of those, at the k-point (¼, ¼, ¼), with Γ too for the band edges. Spin–orbit coupling and zero-point motion are left out. Charged cells have Kumagai and Oba's correction, and vertical levels that of Gake et al., both in our own code, with the film's dielectric constants from perturbation theory in r²SCAN, at Γ in one to three of its cells.", "known_error": "In our tests, mostly on vacancies, H and main-group guests in oxides and nitrides, a site's thermodynamic level in HSE06 moved by 0.05 eV in VASP at the same structures (root mean square), by 0.2 in a cell four times as large, and by 0.2 with 60% more starts, which moved a mean of six sites by 0.1. Most hardly moved, and a few by 1 eV or more. Those starts moved HSE06's vertical levels by 0.4 eV, and formation energies in both HSE06 and r²SCAN by 0.2, apart from two sites in Si₃N₄. Where we compared them, HSE06's gaps of such cells lay from about 1.5 eV under measured ones (SiO₂ and AlN) to about 1 over (Nb₂O₅), so whether a level near an edge is in a real film's gap isn't settled.", "check_against_measurements": "We found no measured level of an identified defect in an amorphous nitride. In HSE06, eleven vertical levels in amorphous oxides were 0.9 eV from measured absorption, photoemission and detrapping energies (root mean square), which misses our bar of 0.6, though an absorption also has the attraction that these leave out. The error in a change was 1.2 eV, against 2.1 for predicting none. HSE06's thermodynamic levels in two silicate glasses failed against redox potentials in melts: under 80% of pairs were in order, and changes were worse than predicting none. A melt compensates each charge and these cells don't, and the errors follow the defect's charge, by about 1 eV for each unit.", "warnings": [], "definitions": "A level is the Fermi level at which two relaxed charges are equal in energy, whatever barrier lies between them. A vertical level keeps the atoms of its first charge, and has no attraction between electron and hole. Each method's edges are its own highest filled and lowest empty levels of the same cell with nothing added. They can be tail states, and they and the film's own traps can lie on the miscoordinated atoms that a fast quench leaves. U is the level at which a charge gains an electron less that at which it loses one. It is given only at sites where every carrier is on or beside the defect, so its mean needn't be the difference of the mean levels. A carrier counts as spread if under about half of it lies in a sphere of 15 atoms' volume. So small a cell can't hold a shallow, hydrogen-like state. A state with no unpaired electron is spin-restricted. Each method has its own state of each charge, which is the lowest that it found, except that one with a spread carrier has to be 0.7 eV lower to count, and one with a carrier trapped elsewhere 0.5 eV. Charges that weren't tried can be lower, as the film itself can trap further carriers. A bond is any contact within 0.45 Å of the covalent radii's sum that no third atom bridges at over 80°. Formation energies have the Fermi level at the method's own valence edge, and exchange atoms with O₂ molecules and N₂ molecules. They leave out what the glass itself gained, where undoing the defect shows a gain. An atom's spin or share is that in its Voronoi cell.", "charges_tried": ["+1", "0", "−1"], "site": "6 of 6", "place_angstrom": [3.07, 8.22, 4.76], "bonds_of_the_N_that_was_there_in_r2scan": "Al at 1.84, Al at 1.88, Al at 1.88, Al at 1.93 Å", "the_host_cells_atoms_by_number_of_bonds_in_r2scan": {"Al": {"4": 51, "5": 3}, "N": {"3": 1, "4": 49, "5": 4}}, "structure_before_relaxing_made_from_the_r2scan_host": {"lattice_angstrom": [[10.345, -0.01, -0.03], [-0.01, 10.449, 0.136], [-0.03, 0.136, 10.866]], "positions_angstrom": {"Al1": [2.64, 5.75, 8.43], "Al2": [3.62, 6.28, 2.15], "Al3": [2.04, 7.48, 6.22], "Al4": [5.3, 8.12, 1.53], "Al5": [7.94, 7.96, 10.66], "Al6": [5.84, 3.14, 5.08], "Al7": [6.92, 2.48, 2.46], "Al8": [7.65, 4.36, 9.12], "Al9": [6.53, 1.86, 7.75], "Al10": [9.34, 6.82, 5.36], "Al11": [10.36, 9.59, 3.05], "Al12": [4.44, 0.67, 1.73], "Al13": [5.62, 0.11, 3.79], "Al14": [2.45, 4.37, 10.92], "Al15": [2.85, 9.92, 7.93], "Al16": [1.67, 7.42, 3.79], "Al17": [7.8, 7.5, 7.73], "Al18": [8.33, 1.03, 4.96], "Al19": [0.64, 2.03, 5.98], "Al20": [1.8, 2.66, 8.92], "Al21": [5.23, 5.73, 10.55], "Al22": [6.14, 2.59, 10.86], "Al23": [9.36, 6.73, 2.47], "Al24": [0.4, 8.05, 8.86], "Al25": [0.54, 1.56, 3.34], "Al26": [3.15, 2.39, 3.88], "Al27": [5.68, 9.65, 6.61], "Al28": [4.69, 4.04, 8.49], "Al29": [10.06, 10.11, 10.99], "Al30": [8.53, 9.84, 7.49], "Al31": [0.27, 9.4, 5.95], "Al32": [2.78, 9.32, 10.89], "Al33": [9.11, 4.09, 4.35], "Al34": [3.48, 5.15, 5.01], "Al35": [10.17, 5.59, 10.41], "Al36": [7.68, 0.61, 10.3], "Al37": [5.56, 6.44, 7.21], "Al38": [9.65, 2.34, 0.02], "Al39": [3.6, 1.76, 6.74], "Al40": [4.8, 7.65, 4.52], "Al41": [7.97, 4.5, 6.61], "Al42": [4.19, 0.7, 9.64], "Al43": [6.62, 5.7, 3.8], "Al44": [1.18, 4.6, 2.5], "Al45": [5.08, 8.02, 9.23], "Al46": [2.92, 10.09, 4.82], "Al47": [0.63, 4.9, 7.14], "Al48": [1.4, 7.38, 0.96], "Al49": [4.95, 3.97, 2.18], "Al50": [7.71, 8.61, 4.57], "Al51": [1.81, 1.55, 1.06], "Al52": [8.36, 4.76, 1.29], "Al53": [7.67, 10.29, 2.05], "Al54": [9.46, 1.95, 8.0], "N55": [5.98, 4.13, 9.87], "N56": [0.46, 7.91, 2.46], "N57": [3.27, 7.87, 1.24], "N58": [9.7, 2.33, 4.52], "N59": [6.03, 7.5, 10.78], "N60": [3.22, 0.49, 0.4], "N61": [5.84, 9.87, 2.08], "N62": [0.7, 6.13, 8.79], "N63": [7.28, 4.28, 4.94], "N64": [0.55, 7.65, 5.19], "N65": [1.05, 10.38, 4.45], "N66": [7.84, 1.72, 0.98], "N67": [8.13, 6.94, 3.87], "N68": [2.37, 2.3, 5.52], "N69": [3.87, 0.68, 3.49], "N70": [0.99, 8.83, 10.5], "N71": [4.44, 6.21, 8.76], "N72": [2.98, 4.07, 9.14], "N73": [9.6, 5.1, 5.93], "N74": [1.31, 5.5, 0.75], "N75": [8.6, 8.37, 6.25], "N76": [0.31, 0.53, 1.61], "N77": [4.03, 4.94, 0.94], "N78": [1.45, 8.81, 7.45], "N79": [6.04, 1.22, 9.56], "N80": [8.82, 8.44, 8.93], "N81": [5.07, 6.1, 5.5], "N82": [7.96, 3.04, 7.82], "N83": [8.89, 6.48, 0.65], "N84": [5.23, 2.29, 1.53], "N85": [1.81, 2.74, 2.59], "N86": [3.94, 10.38, 6.47], "N87": [1.17, 2.86, 10.68], "N88": [6.04, 8.19, 7.69], "N89": [8.58, 10.01, 3.69], "N90": [6.69, 1.64, 4.13], "N91": [2.9, 1.29, 8.42], "N92": [3.86, 9.33, 9.39], "N93": [2.34, 5.64, 6.58], "N94": [5.27, 6.83, 2.89], "N95": [7.3, 5.74, 7.82], "N96": [5.13, 2.9, 6.97], "N97": [8.31, 9.46, 0.56], "N98": [9.69, 4.82, 2.73], "N99": [4.41, 3.75, 4.01], "N100": [9.81, 0.56, 6.61], "N101": [7.1, 0.41, 6.77], "N102": [9.38, 1.06, 9.64], "N103": [6.82, 4.38, 2.23], "N104": [5.96, 9.05, 4.88], "N105": [8.92, 4.17, 10.49], "N106": [0.53, 3.06, 7.61], "N107": [2.39, 5.72, 3.46], "O108": [3.07, 8.22, 4.76]}}, "gap_in_hse06_ev": 3.47, "gap_in_r2scan_ev": 2.75, "levels": [{"charges": "+1/0", "above_valence_edge_in_hse06_ev": 2.93, "below_conduction_edge_in_hse06_ev": 0.54, "above_valence_edge_in_r2scan_ev": 2.32, "notes_on_hse06": ["Here a carrier lies mainly on the film's atoms beyond the defect's first neighbours at charge 0, in a trap that the film has anyway or that the defect made."]}, {"charges": "0/−1", "above_valence_edge_in_hse06_ev": 2.68, "below_conduction_edge_in_hse06_ev": 0.79, "above_valence_edge_in_r2scan_ev": 2.24, "notes_on_hse06": ["Here a carrier lies mainly on the film's atoms beyond the defect's first neighbours at charge 0 and −1, in a trap that the film has anyway or that the defect made."]}, {"charges": "+1/−1", "above_valence_edge_in_hse06_ev": 2.81, "below_conduction_edge_in_hse06_ev": 0.66, "above_valence_edge_in_r2scan_ev": 2.28, "notes_on_hse06": ["Here a carrier lies mainly on the film's atoms beyond the defect's first neighbours at charge −1, in a trap that the film has anyway or that the defect made."]}], "states_in_hse06": [{"charge": "+1", "unpaired_electrons": 0, "lowest_of_the_charges_tried_at_fermi_levels": "below 2.81 eV", "formation_energy_in_hse06_ev": -5.0, "formation_energy_in_r2scan_ev": -4.47, "correction_included_in_hse06_ev": 0.19, "bonds_of_the_added_O": "Al at 1.77, Al at 1.80, Al at 1.80 Å", "other_minima": [{"uncorrected_energy_over_this_in_hse06_ev": 0.09, "unpaired_electrons": 0}], "unpaired_electrons_tried_in_either_method": [0], "starts": {"HSE06": 2, "r²SCAN": 12}, "largest_force_ev_per_angstrom": 0.018, "relaxed_positions_of_atoms_that_moved_over_0.15_angstrom": {"Al1": [2.67, 5.6, 8.48], "Al3": [1.31, 6.95, 6.97], "Al10": [9.35, 6.63, 5.35], "Al11": [10.36, 9.74, 3.13], "Al16": [1.67, 7.4, 3.96], "Al18": [8.18, 0.94, 4.91], "Al19": [0.55, 1.36, 5.3], "Al20": [2.0, 2.59, 9.0], "Al24": [0.37, 8.26, 9.05], "Al25": [-0.08, 2.19, 2.6], "Al26": [2.95, 2.46, 3.9], "Al29": [10.03, 10.29, 11.05], "Al31": [0.23, 9.18, 6.05], "Al33": [9.01, 3.99, 4.27], "Al35": [10.23, 5.79, 10.37], "Al36": [7.74, 0.77, 10.36], "Al38": [10.07, 2.76, -0.94], "Al47": [0.99, 4.02, 6.56], "Al48": [1.41, 7.49, 1.08], "Al54": [9.47, 1.83, 7.79], "N56": [0.46, 7.95, 2.63], "N58": [9.52, 2.19, 4.25], "N62": [0.89, 6.43, 8.84], "N64": [0.61, 7.44, 5.4], "N65": [1.05, 10.19, 4.67], "N66": [7.7, 1.69, 1.09], "N68": [2.05, 2.48, 5.64], "N70": [0.95, 8.97, 10.66], "N72": [3.11, 4.01, 9.24], "N73": [9.73, 4.82, 5.82], "N78": [1.33, 8.82, 7.55], "N85": [1.71, 2.86, 2.56], "N87": [1.34, 2.87, 10.73], "N93": [2.33, 5.38, 6.64], "N98": [9.68, 4.64, 2.64], "N100": [9.68, 0.51, 6.47], "N105": [9.01, 4.34, 10.33], "N106": [0.47, 3.06, 8.09], "O108": [3.16, 8.32, 4.35]}}, {"charge": "0", "unpaired_electrons": 1, "carriers": "some trapped elsewhere in the film", "formation_energy_in_hse06_ev": -2.07, "formation_energy_in_r2scan_ev": -2.15, "bonds_of_the_added_O": "Al at 1.78, Al at 1.80, Al at 1.80 Å", "shortest_new_or_shortened_unbridged_contacts_between_the_films_cations": ["Al25–Al38 at 2.74 Å"], "atoms_with_most_spin": [{"atom": "Al25", "spin": 0.33, "from_the_added_atom_angstrom": 5.6, "bonds": "N at 1.86, N at 1.93, N at 1.93, Al at 2.74 Å"}, {"atom": "Al38", "spin": 0.2, "from_the_added_atom_angstrom": 7.3, "bonds": "N at 1.85, N at 1.87, N at 1.92, Al at 2.74 Å"}], "other_minima": [{"uncorrected_energy_over_this_in_hse06_ev": 0.13, "unpaired_electrons": 1}], "unpaired_electrons_tried_in_either_method": [1], "starts": {"HSE06": 3, "r²SCAN": 27}, "largest_force_ev_per_angstrom": 0.022, "relaxed_positions_of_atoms_that_moved_over_0.15_angstrom": {"Al1": [2.63, 5.58, 8.47], "Al3": [1.31, 6.97, 6.95], "Al11": [10.4, 9.75, 3.16], "Al16": [1.68, 7.41, 3.96], "Al19": [0.57, 1.45, 5.4], "Al24": [0.36, 8.24, 9.05], "Al25": [-0.05, 2.19, 2.59], "Al26": [3.0, 2.47, 3.86], "Al31": [0.23, 9.23, 6.07], "Al38": [9.77, 2.52, -0.11], "Al47": [1.04, 4.07, 6.44], "N56": [0.49, 7.98, 2.63], "N58": [9.57, 2.25, 4.27], "N62": [0.86, 6.41, 8.82], "N64": [0.6, 7.49, 5.38], "N65": [1.06, 10.26, 4.71], "N66": [7.68, 1.65, 1.0], "N68": [2.13, 2.51, 5.55], "N70": [0.96, 8.94, 10.65], "N73": [9.74, 4.9, 5.82], "N78": [1.32, 8.82, 7.56], "N85": [1.75, 2.88, 2.53], "N93": [2.37, 5.44, 6.6], "N100": [9.68, 0.55, 6.52], "N105": [8.97, 4.3, 10.41], "N106": [0.54, 3.03, 7.8], "O108": [3.16, 8.35, 4.36]}}, {"charge": "−1", "unpaired_electrons": 0, "carriers": "some trapped elsewhere in the film", "lowest_of_the_charges_tried_at_fermi_levels": "above 2.81 eV", "formation_energy_in_hse06_ev": 0.62, "formation_energy_in_r2scan_ev": 0.09, "correction_included_in_hse06_ev": 0.33, "bonds_of_the_added_O": "Al at 1.80, Al at 1.80, Al at 1.86 Å", "shortest_new_or_shortened_unbridged_contacts_between_the_films_cations": ["Al30–Al36 at 2.54 Å"], "trapped_pairs": [{"what": "a pair of electrons", "mainly_on": [{"atom": "Al30", "share": 0.23, "from_the_added_atom_angstrom": 6.2, "bonds": "N at 1.84, N at 1.88, N at 1.92, Al at 2.54 Å"}, {"atom": "Al36", "share": 0.23, "from_the_added_atom_angstrom": 7.5, "bonds": "N at 1.89, N at 1.95, N at 2.01, Al at 2.54 Å"}]}], "other_minima": [{"uncorrected_energy_over_this_in_hse06_ev": 0.33, "unpaired_electrons": 0}], "unpaired_electrons_tried_in_either_method": [0, 2], "starts": {"HSE06": 2, "r²SCAN": 46}, "largest_force_ev_per_angstrom": 0.016, "relaxed_positions_of_atoms_that_moved_over_0.15_angstrom": {"Al1": [2.82, 5.62, 8.3], "Al3": [1.58, 7.17, 6.78], "Al5": [7.9, 7.85, 10.85], "Al10": [9.33, 6.8, 5.52], "Al14": [2.33, 4.47, 10.85], "Al17": [7.89, 7.48, 7.95], "Al22": [6.32, 2.47, 10.83], "Al23": [9.35, 6.7, 2.69], "Al24": [0.46, 8.0, 9.02], "Al30": [8.3, 10.0, 7.4], "Al35": [9.81, 5.94, 10.52], "Al36": [7.8, 0.16, 9.67], "Al47": [0.73, 4.74, 7.09], "Al52": [8.31, 4.75, 1.43], "Al53": [7.69, 10.41, 1.89], "N56": [0.46, 7.89, 2.61], "N62": [1.06, 6.27, 8.44], "N64": [0.59, 7.61, 5.35], "N66": [7.95, 1.86, 1.09], "N67": [8.12, 6.92, 4.08], "N68": [2.35, 2.12, 5.48], "N74": [1.16, 5.62, 0.67], "N75": [8.66, 8.4, 6.41], "N78": [1.35, 8.88, 7.57], "N80": [9.06, 7.38, 9.38], "N83": [8.68, 6.5, 1.04], "N93": [2.44, 5.48, 6.45], "N101": [6.98, 0.53, 6.47], "N102": [9.48, 1.15, 9.72], "N105": [8.87, 4.31, 10.53], "O108": [3.13, 8.38, 4.44]}}]}